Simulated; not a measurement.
{"formula": "Hf6Ni2S", "space_group": "C2/m", "property": "relaxed structure and formation energy", "method": {"name": "r²SCAN", "program": "dft", "known_error": "On alloys and other crystals with few anions or none in our tests, it missed measured formation enthalpies by 0.05 eV per atom and volumes by 1.5% on average. Its competing phases and elements may have used any of our builds. Put on one zero, their energies agreed within 0.13 meV per atom in nine of ten, but about one magnetic run in fifty ended in another state."}, "notes": ["A learned potential took the relaxation's first steps, and DFT finished it. No distortion of lower symmetry was looked for, except any that an order of spins or orbitals brings, so the crystal may be unstable against one.", "The values with spin–orbit coupling rest on a further run, with no atom moved. All the others leave it out.", "The hull is built from a list of measured and predicted phases of these elements, in the same method. Most of those were relaxed by a learned potential and then loosely by DFT, which in a few left the potential's cell as it was.", "In our tests the cohesive energies of 22 transition metals missed by 0.4 eV per atom on average, and a compound carries its elements' errors in proportion.", "The states at the Fermi level are averaged over about 0.1 eV.", "A label such as Hf1 counts that element's sites, in the structure's order.", "Our list of phases has no other structure of this formula, so none was compared."], "structure": {"cell": {"a": 11.166, "b": 3.367, "c": 8.957, "beta": 91.87}, "sites": [["Hf", "4i", 0.0727, 0, 0.2695], ["Hf", "4i", 0.3493, 0, 0.0779], ["Hf", "4i", 0.3611, 0, 0.4409], ["Ni", "4i", 0.245, 0, 0.7458], ["S", "2a", 0, 0, 0]], "relaxed_in": "r²SCAN", "before_relaxation": {"source": "a calculated one from the Alexandria database", "space_group": "C2/m", "cell": {"a": 11.206, "b": 3.372, "c": 8.996, "beta": 91.84}, "sites": [["Hf", "4i", 0.0707, 0, 0.2705], ["Hf", "4i", 0.349, 0, 0.0771], ["Hf", "4i", 0.3623, 0, 0.4421], ["Ni", "4i", 0.2455, 0, 0.7452], ["S", "2a", 0, 0, 0]]}}, "values": {"formation_energy_eV_per_atom": -0.561, "energy_above_hull_meV_per_atom": 51, "cohesive_energy_eV_per_atom": 6.17, "band_gap_eV": 0.0, "states_at_fermi_level_per_eV_per_atom": 0.75, "unenhanced_sommerfeld_coefficient_mJ_per_K2_per_mol_of_atoms": 1.76, "density_g_per_cm3": 12.04, "volume_Å3_per_atom": 18.7, "magnetic_order": "none", "formation_energy_with_spin_orbit_eV_per_atom": -0.565, "band_gap_with_spin_orbit_eV": 0.0, "states_at_fermi_level_with_spin_orbit_per_eV_per_atom": 0.75, "dimensions_of_bonding": 3, "is_polar": false, "nearest_neighbours_Å": {"Hf–S": 2.5, "Hf–Ni": 2.56}, "neighbours": {"Hf1": "1 S at 2.52 Å, 2 Ni at 2.65 Å and 12 Hf at 3.16 to 3.67 Å [1 more Ni at 3.54 Å]", "Hf2": "2 S at 2.50 Å, 3 Ni (2 at 2.56 and 1 at 3.16 Å) and 11 Hf at 3.08 to 3.69 Å", "Hf3": "3 Ni (2 at 2.63 and 1 at 3.06 Å, the nearest two 80° apart) and 11 Hf at 3.16 to 3.52 Å", "Ni": "8 Hf (6 at 2.56 to 2.65 and 2 at 3.06 to 3.16 Å)", "S": "6 Hf (4 at 2.50 and 2 at 2.52 Å) [SHf₆ octahedron, angles 85 to 95°]"}, "shortest_distances_of_other_pairs_Å": {"Ni–Ni": 3.37}, "lowest_mixture_of_other_formulas": [{"formula": "HfNi", "space_group": "Cmcm", "share_of_atoms": 0.444, "formation_energy_eV_per_atom": -0.5, "structure_is_from": "the Materials Project"}, {"formula": "Hf2S", "space_group": "P6_3/mmc", "share_of_atoms": 0.333, "formation_energy_eV_per_atom": -1.17, "structure_is_from": "the Materials Project"}, {"formula": "Hf", "share_of_atoms": 0.222}], "energy_above_that_mixture_meV_per_atom": 51}, "notes_on_the_results": {"notes": ["The formation energy is relative to hcp Hf, ferromagnetic fcc Ni and orthorhombic S₈.", "No lower state came from starting with parallel or opposed spins."]}, "run_times": {"relaxation_and_ground_state": ["The learned potential PET-OMat, first guess at the structure, which DFT may not use (9 atoms): 7 s on 4 vCPUs (AMD EPYC).", "r²SCAN single point, 14 runs (9 atoms): from 33 s (192 k-points, light settings) to 89 s (192 k-points, spin-polarised, light settings) on 4 vCPUs (Intel Xeon), summing to 14 min.", "r²SCAN single point, 3 runs: from 14 s (9 atoms, 576 k-points) to 68 s (18 atoms, 96 k-points, spin-polarised, light settings) on 16 vCPUs, summing to 1.8 min.", "r²SCAN relaxation (9 atoms, 288 k-points, 7 steps): 29 s on 16 vCPUs (Intel Xeon).", "r²SCAN single point with band energies (9 atoms, 288 k-points, bands at 348 k-points): 16 s on 16 vCPUs (AMD EPYC).", "r²SCAN single point with density of states (9 atoms, 108 k-points, 864-point k-mesh for the density of states): 17 s on 16 vCPUs (Intel Xeon).", "r²SCAN+SOC single point with density of states (9 atoms, 108 k-points, 864-point k-mesh for the density of states): 77 s on 16 vCPUs (Intel Xeon).", "Together these used 2.0 vCPU-hours."]}}